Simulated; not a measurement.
{"formula": "CsHoCdTe3", "space_group": "Cmcm", "property": "self-trapping of a carrier as a small polaron", "of": {"carrier": "electron"}, "method": {"name": "r²SCAN+rVV10 supercell at one k-point, searched from several distortions in PBEsol, with the carrier's self-interaction avoided by taking its energy from an orbital of the distorted, neutral cell and its forces from a run with a twentieth of it", "program": "VASP 6.6.1, with our DFT code for the permittivities", "known_error": "In 34 cases in oxides and halides, of which only three were free holes, it agreed with measurement on whether a carrier traps itself."}, "notes": ["A starting distortion around a single atom was calculated for Ho, and for no other element. The 4f shell of Ho is frozen, so the electron can't go into it here. If it does in the real crystal, it is trapped more deeply.", "Only a few of the crystal's bonds and sites were distorted, so a trap elsewhere isn't ruled out.", "The values leave out spin–orbit coupling.", "The remaining notes are on the crystal's structure and ground state.", "Ho is calculated as trivalent, with its 4f electrons held in the core, so their moment and levels are left out. Its PAW file is pslibrary's, regenerated with an added f projector that was set by agreement with VASP.", "The gap in r²SCAN+rVV10 is typically 20 to 30% too narrow, by our tests.", "With spin–orbit coupling a gap in r²SCAN+rVV10 is usually too narrow, so it needn't be nearer the real one than the gap without.", "The ground state's values with spin–orbit coupling are our DFT code's without it, plus the changes that VASP finds in r²SCAN, since our DFT code can't add it with our PAW files that hold 4f electrons in the core."], "caution": "The crystal's structure or ground state is in some doubt; see the notes after the results.", "structure": {"cell": {"a": 4.476, "b": 16.729, "c": 11.731}, "sites": [["Cs", "4c", 0, 0.2512, 0.25], ["Ho", "4a", 0, 0, 0], ["Cd", "4c", 0, 0.5414, 0.25], ["Te", "4c", 0, 0.936, 0.25], ["Te", "8f", 0, 0.3758, 0.5442]], "relaxed_in": "r²SCAN+rVV10", "starting_structure": "a measured one from the Crystallography Open Database"}, "values": {"trapping_energy_eV": 0.0}, "ground_state": {"method": "r²SCAN+rVV10", "program": "our DFT code", "energy_above_hull_meV_per_atom": 0, "magnetic_order_without_4f_moments": "none"}, "notes_on_the_results": {"notes": ["The supercell has 48 atoms, and its images lie 10.7 Å apart. In that cell, at one mean-value k-point, away from Γ, VASP relaxed one starting distortion with PBEsol, in which it never bound the electron, and then that one with r²SCAN+rVV10. In r²SCAN+rVV10, at that k-point, the undistorted cell's lowest empty orbital is 80% on Ho, 13% on Te and 6% on Cd, counting only what lies within spheres about the atoms, which would miss much of it if it is s-like.", "No self-trapped electron was found. From the likeliest starting structure it spread too far to count as localised in both functionals, even when the forces that it exerts on the atoms were artificially increased. So the trapping energy is given as 0. A large polaron, wider than the cell, isn't ruled out.", "The remaining notes are on the crystal's structure and ground state.", "The ground state's band edges weren't searched for again with spin–orbit coupling, so its gap with that may be too wide."]}, "run_times": {"this_property": ["Our DFT code, r²SCAN single point, 2 runs (12 atoms): 14 s (24 k-points) and 29 s (120 k-points) on 4 vCPUs (Intel Xeon).", "Our DFT code, r²SCAN single point with band energies (12 atoms, 24 k-points, bands at 48 k-points): 6 s on 16 vCPUs (AMD EPYC).", "Our DFT code, r²SCAN single point with band energies (12 atoms, 24 k-points, bands at 8 k-points): 20 s on 4 vCPUs (Intel Xeon).", "Our DFT code, r²SCAN DFPT Γ-point phonons, permittivity and Born charges with their ground state (12 atoms, 48 k-points, 256-point k-mesh for the field's response in a reduced basis): 9.7 min on 16 vCPUs (AMD EPYC).", "pydefect, finite-size charge corrections: 2 s on 4 vCPUs (AMD EPYC)."]}}